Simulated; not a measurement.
{"formula": "Fe2CrO5", "space_group": "C2/c", "property": "a calculation that gave no result", "of": {"calculation": "magnetocrystalline anisotropy", "settings": {"functional": "r2SCAN", "self-consistent": false}}, "method": {"name": "magnetocrystalline anisotropy, for the crystal as relaxed in r²SCAN+U (U = 2.5 eV on Fe and 1 eV on Cr)", "program": "dft"}, "notes": ["The remaining notes are on the crystal's structure and ground state.", "In our tests on oxides, the gap in r²SCAN with a U missed measured ones by 0.5 eV on average, and was about as often too wide as too narrow.", "r²SCAN+U can choose the wrong magnetic order, or give one to a crystal that really has none."], "caution": "The crystal's structure or ground state is in some doubt; see the notes after the results.", "structure": {"cell": {"a": 10.063, "b": 5.015, "c": 6.918, "beta": 111.61}, "sites": [["Fe", "8f", 0.1343, 0.4916, 0.2289], ["Cr", "4a", 0, 0, 0], ["O", "4e", 0, 0.8217, 0.25], ["O", "8f", 0.0833, 0.3359, 0.4531], ["O", "8f", 0.18, 0.1445, 0.145]], "relaxed_in": "r²SCAN+U (U = 2.5 eV on Fe and 1 eV on Cr)", "starting_structure": "a calculated one from the Alexandria database"}, "ground_state": {"method": "r²SCAN+U", "program": "dft", "energy_above_hull_meV_per_atom": 60, "magnetic_order": "antiferromagnetic"}, "notes_on_the_results": {"notes": ["The anisotropy is not settled, since the spins' response to spin–orbit coupling comes out unstable. An unstable response may be the method's fault, or the calculated collinear order may be no minimum.", "The remaining notes are on the crystal's structure and ground state.", "Learned potentials relaxed some other structures of this formula and put them higher, and DFT didn't calculate them, so one may still be lower.", "In its magnetic order, a distortion shifts atoms by up to 0.03 Å, which is averaged out in the structure that is given."]}, "run_times": {"this_calculation": ["r²SCAN single point with force-theorem magnetic anisotropy, stopped by an error, 3 runs (32 atoms, 50 k-points, spin-polarised): 2.6 to 4.3 min each on 16 vCPUs (AMD EPYC), summing to 9.6 min."]}}